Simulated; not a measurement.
{"formula": "Y2NiCu3", "space_group": "Pmm2", "property": "Bader charges", "method": {"name": "r²SCAN, with Bader's analysis of the density", "program": "our DFT code", "known_error": "In our tests on over 100 crystals, our DFT code's and VASP's mean charges of an element differed by 0.01 e in the median, and by about 0.3 e at most, in perchlorates, where our DFT code's match a calculation with all the electrons."}, "notes": ["Sites are numbered by element in the order of the structure's list, and are given only where an element's atoms differ by 0.05 e or more.", "A Bader charge is not an oxidation state: in a salt it's usually smaller, and in an alloy it also counts how the atoms share the space.", "Our own script averages the atoms' charges, and gives any maximum of the density on a bond between two like atoms of a non-metal or metalloid to those atoms.", "Electrons between the atoms, as in an electride, count as an atom's unless the density has a maximum there."], "values": {"mean_charges_e": {"Y": 1.69, "Ni": -0.97, "Cu": -0.8}, "charges_of_unlike_sites_e": {"Cu1": -0.78, "Cu2": -0.83, "Cu3": -0.8}, "mean_basin_volumes_Å3": {"Y": 15.6, "Ni": 19.1, "Cu": 19.0}}, "structure": {"cell": {"a": 3.627, "b": 4.146, "c": 7.137}, "sites": [["Y", "1a", 0, 0, 0], ["Y", "1b", 0, 0.5, 0.4822], ["Ni", "1c", 0.5, 0, 0.3215], ["Cu", "1c", 0.5, 0, 0.6546], ["Cu", "1d", 0.5, 0.5, 0.1583], ["Cu", "1d", 0.5, 0.5, 0.8232]], "relaxed_in": "r²SCAN", "starting_structure": "a calculated one from the Alexandria database"}, "ground_state": {"method": "r²SCAN", "program": "our DFT code", "energy_above_hull_meV_per_atom": 20, "magnetic_order": "none"}, "run_times": {"this_property": ["Our DFT code, r²SCAN single point with Bader charges (6 atoms, 800 k-points): 58 s on 4 vCPUs (AMD EPYC)."]}}